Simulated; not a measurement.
{"title": "C₂H₄(g) → C₂H₄*, at two neighbouring rebonded atoms at a step's foot (bare Si and bare Si) on Si(001)-2×1 with rebonded SB steps", "sort": "addition to dangling bonds", "process": "epitaxy on Si from the vapour, or its doping, pretreatment or contamination", "equation": "C₂H₄(g) → C₂H₄*", "surface": "Si(001)-2×1 with rebonded SB steps: a strip of the top layer, three dimers long, that repeats every eight surface spacings. The steps cross its dimer rows, and the lower terrace's first atoms are bonded to their edges. It is clean. The site is two neighbouring rebonded atoms at a step's foot (Si and Si), which are bare. In the equation, * marks a group on the surface.", "molecules": ["ethylene"], "series": [{"series": "addition to dangling bonds, as the face changes (reaction: C₂H₄(g) → C₂H₄*; crystal: Si; cover of the other sites: none)", "what_changes": "the face", "here": "(001)-2×1 with rebonded SB steps, at two neighbouring rebonded atoms at a step's foot (bare Si and bare Si)"}, {"series": "addition to dangling bonds, as the reaction changes (crystal: Si; face: (001)-2×1 with rebonded SB steps; cover of the other sites: none; at two neighbouring rebonded atoms at a step's foot (bare Si and bare Si))", "what_changes": "the reaction", "here": "C₂H₄(g) → C₂H₄*"}, {"series": "addition to dangling bonds, as the cover of the other sites changes (reaction: C₂H₄(g) → C₂H₄*; crystal: Si; face: (001)-2×1 with rebonded SB steps; at two neighbouring rebonded atoms at a step's foot (bare Si and bare Si))", "what_changes": "the cover of the other sites", "here": "none"}, {"series": "addition to dangling bonds, as the site changes (reaction: C₂H₄(g) → C₂H₄*; crystal: Si; face: (001)-2×1 with rebonded SB steps; cover of the other sites: none)", "what_changes": "the site", "here": "at two neighbouring rebonded atoms at a step's foot (bare Si and bare Si)"}], "method": {"slab": "The slab has 7 atomic layers, and was built at the bulk's r²SCAN+rVV10 lattice constants. Its lowest two layers are held, as is the underside's ending of H. The top's reconstruction and cover were chosen, and weren't tested against others. For this record DFT relaxed all but the 128 held atoms of the slab's 268 (Si₂₀₄H₆₄), in a periodic cell of 15.37 by 30.75 Å at 90° (4.73 nm²) that is 25 Å high.", "dft": "Plane-wave PAW DFT in our DFT code, with a cutoff of 510 eV (around which the plane waves fade out), the single k-point (0.25, 0.25), Gaussian smearing of 0.02 eV and a dipole correction. Each gas is one molecule in a box, at the same cutoff. Structures were converged on r²SCAN+rVV10's own forces, to 0.03 eV/Å unless a doubt says otherwise, by our optimiser, in which a learned potential only chooses the next point. Each energy is then a single point with a search for lower electronic states, magnetic ones included. The values in HSE06-D3(BJ), rev-vdW-DF2 and RPBE are such single points on r²SCAN+rVV10's structures, and not those methods' own minima or saddles. RPBE has no dispersion term, so can put a state that dispersion binds, as it does a large adsorbed molecule, far too high.", "search": "Paths were searched with the potential PET-MAD (PET-MAD-S 1.6, learned from r²SCAN without spin), with D3(BJ) added. From 1 choice of reacting atoms it relaxed 101 poses with the bonds half made, tried to climb from 10 of them to saddles, and drove the bonds from 10 other starts, and found 7 paths, repeats included. One of the lowest paths was then tried in DFT. A lower path, or another reaction altogether, may exist. Any barrier between the gas and the path's start wasn't searched for in DFT.", "zero_point_terms": "They are harmonic, from the vibrations of 13 atoms at and around the reacting bonds, with all the others held. Each is for r²SCAN+rVV10's own states, and needn't suit a method whose value is between others."}, "known_errors": ["This sort of step missed our check against measurements. Against the measured activation energy of acetylene's sticking on Si(001), with zero-point terms added and the lowest of our mechanisms, r²SCAN+rVV10 was 0.50 eV too low (311% of its size). On the same structures the error was 0.48 eV (302%) in HSE06-D3(BJ), 0.41 eV (255%) in rev-vdW-DF2, 0.01 eV (6%) in RPBE. An apparent activation energy of sticking is only a rough measure of the saddle's energy from the gas.", "In 94 random steps of this kind, a second search with two to four times the tries found a path more than 0.1 eV lower, or one with no barrier, in 6, where barriers averaged 1.0 eV. Six slower ones hadn't ended, and neither search can find a mechanism that wasn't among its routes.", "On our structures, mostly of non-metals, VASP's single points repeated 133 of r²SCAN+rVV10's barriers to 0.008 eV on average (1% of their mean size), and 159 reaction energies to 0.012 eV (1%). A finer k-mesh moved such values by under 0.01 eV on average (under 1%), and by 0.17 eV at most.", "Energies are electronic ones, extrapolated to no smearing, with no zero-point, thermal or entropy terms and no spin–orbit coupling. They hold for this slab and coverage, and the slab's size wasn't varied for this case."], "doubts": ["Some of these results are doubtful; see the notes after them."], "reacting_bonds": {"site_and_mechanism": "one C atom bonds to each site", "bonds_to_form": ["C269–Si23", "C270–Si24"]}, "outcome": "No barrier was found along this path. DFT followed it downhill to the reacted state. It starts 0.24 eV below the reactants apart, with the gas's nearest atom 3.5 Å from one of the surface's. The gas can also stay whole, as the adsorbed complex, and the barrier from that is unknown.", "values": [{"quantity": "barrier from the path's start to its end", "definition": "No saddle was found, in r²SCAN+rVV10. The other methods didn't test that.", "eV": {"r²SCAN+rVV10": 0.0}}, {"quantity": "adsorption energy", "definition": "The energy of the adsorbed complex less that of the reactants apart. It's negative where the gas binds, before it reacts. Only places near the reacting sites were searched.", "eV": {"r²SCAN+rVV10": -0.85, "HSE06-D3(BJ)": -0.88, "rev-vdW-DF2": -0.71, "RPBE": -0.22}, "agreement": "The slab's 3 methods with dispersion agree on the sign, and span 0.17 eV, or 20% of r²SCAN+rVV10's value. RPBE, without dispersion, has the same sign as r²SCAN+rVV10.", "zero_point_term_to_add_eV": {"r²SCAN+rVV10": 0.07}}, {"quantity": "reaction energy", "definition": "The energy of the path's end less that of the reactants apart. It's negative where the step releases energy. The product is the minimum in which this path ends, and may not be the lowest.", "eV": {"r²SCAN+rVV10": -2.62, "HSE06-D3(BJ)": -2.6, "rev-vdW-DF2": -2.27, "RPBE": -1.79}, "agreement": "The slab's 3 methods with dispersion agree on the sign, and span 0.35 eV, or 13% of r²SCAN+rVV10's value. RPBE, without dispersion, has the same sign as r²SCAN+rVV10.", "zero_point_term_to_add_eV": {"r²SCAN+rVV10": 0.11}}], "notes": ["HSE06-D3(BJ)'s values are less sure, since the program warned of the surface before the step, the path's end and the adsorbed complex (dispersion reference change).", "In rev-vdW-DF2 the atoms' moments differ much from r²SCAN+rVV10's in the path's end.", "In RPBE the atoms' moments differ much from r²SCAN+rVV10's in the path's end."], "states": {"about": "All of these are r²SCAN+rVV10's, unless a key names another method. An atom's number is its place in the cell, and a bonded neighbour is any atom within about 1.3 times the sum of the covalent radii, which at a saddle can be a mere contact. Energies count from the surface before the step, with any arriving gas far away. Stiff vibrations are the harmonic ones above 1300 cm⁻¹, of the atoms around the reacting bonds alone. Bader's charges are left out where their basins were doubtful, and on a slab with covalent bonds between like atoms, where their signs can mislead. Löwdin's are on another scale, and are too positive by the electrons that their orbitals miss, as their mean shows. Atoms' moments are Hirshfeld's. A slab's gap and edges are those of the whole thin slab at its k-points, surface states and underside included, so they aren't the material's own. Those points omit Γ, so they can overstate even the slab's gap, and serve only to compare states. Where a molecule has no bound empty level, its LUMO is a state of its box. The dipole is the whole cell's, and is positive where its positive end is on top.", "in_order": [{"state": "the surface before the step", "is": "a minimum", "bonded_neighbours_Å": {"Si23": "Si54 2.35, Si55 2.35, Si27 2.47", "Si24": "Si55 2.41, Si56 2.42, Si28 2.52"}, "loewdin_charges_e": {"Si23": 0.2, "Si24": -0.1, "mean of all atoms": 0.04}, "gap_eV": {"r²SCAN+rVV10": 0.39, "HSE06-D3(BJ)": 0.65}, "band_edges_from_the_vacuum_eV": {"r²SCAN+rVV10": {"highest_filled": -5.05, "lowest_empty": -4.66}, "HSE06-D3(BJ)": {"highest_filled": -5.15, "lowest_empty": -4.49}}, "dipole_e_Å": -0.39}, {"state": "the arriving gas", "is": "a molecule of C₂H₄", "stiff_vibrations_per_cm": [1384, 1472, 1683, 3119, 3139, 3196, 3226], "bonded_neighbours_Å": {"C269": "H271 1.08, H272 1.08, C270 1.32", "C270": "H274 1.08, H273 1.08, C269 1.32"}, "loewdin_charges_e": {"C269": -0.29, "C270": -0.29, "mean of all atoms": 0.04}, "homo_lumo_gap_eV": {"r²SCAN+rVV10": 6.24, "HSE06-D3(BJ)": 7.1}}, {"state": "the adsorbed complex", "is": "a minimum off the path, the lowest that was found with the gas whole, which may lie at another site", "energy_eV": -0.85, "lengths_Å": {"C270–Si23": 2.19, "C269–Si23": 2.2}, "stiff_vibrations_per_cm": [1442, 1536, 3117, 3123, 3207, 3231], "bonded_neighbours_Å": {"Si23": "C270 2.19, C269 2.20, Si54 2.44, Si55 2.45, Si27 2.49", "C269": "H271 1.08, H272 1.09, C270 1.38, Si23 2.20", "C270": "H273 1.08, H274 1.09, C269 1.38, Si23 2.19"}, "loewdin_charges_e": {"Si23": 0.29, "C269": -0.26, "C270": -0.27, "mean of all atoms": 0.04}, "gap_eV": {"r²SCAN+rVV10": 0.37, "HSE06-D3(BJ)": 0.65}, "dipole_e_Å": -0.07, "other_bonds_since_the_reactants": "Si23–C270 formed"}, {"state": "the path's start", "is": "no minimum, but the point from which DFT's free relaxation began, as the potential's search placed it", "energy_eV": -0.24, "lengths_Å": {"C269–Si23": 3.81, "C270–Si24": 3.56}}, {"state": "the path's end", "is": "a minimum", "energy_eV": -2.62, "lengths_Å": {"C269–Si23": 1.95, "C270–Si24": 1.94}, "stiff_vibrations_per_cm": [1425, 1438, 3013, 3035, 3069, 3091], "bonded_neighbours_Å": {"Si23": "C269 1.95, Si55 2.36, Si54 2.47, Si27 2.50", "Si24": "C270 1.94, Si55 2.34, Si56 2.45, Si28 2.47", "C269": "H272 1.09, H271 1.09, C270 1.57, Si23 1.95", "C270": "H274 1.09, H273 1.09, C269 1.57, Si24 1.94"}, "loewdin_charges_e": {"Si23": 0.33, "Si24": 0.35, "C269": -0.51, "C270": -0.51, "mean of all atoms": 0.04}, "moments_muB": {"cell": 0.0, "Si21": 0.39, "Si22": -0.32, "Si1": -0.18, "Si7": -0.11}, "gap_eV": {"r²SCAN+rVV10": 0.36, "HSE06-D3(BJ)": 0.61}, "dipole_e_Å": -0.06}]}, "structures": {"about": "Positions in Å of the reacting groups and the atoms that hold them, with the vacuum along +z. The slab is periodic in its plane, so two bonded atoms may be printed a cell apart. The minima and saddles are r²SCAN+rVV10's.", "the path's start": "Si23 7.70 10.69 13.41; Si24 11.51 10.45 13.97; Si27 7.73 13.15 13.58; Si28 11.50 12.94 13.62; Si54 5.67 9.82 12.56; Si55 9.69 9.79 12.56; Si56 13.36 9.81 12.55; C269 8.71 10.62 17.09; C270 10.02 10.43 17.20; H271 8.01 9.79 17.06; H272 8.29 11.62 17.06; H273 10.45 9.44 17.27; H274 10.71 11.26 17.27", "the path's end": "Si23 7.91 10.57 13.72; Si24 11.26 10.53 13.72; Si27 7.78 13.06 13.57; Si28 11.44 12.99 13.57; Si54 5.81 9.83 12.66; Si55 9.59 9.83 12.23; Si56 13.33 9.80 12.63; C269 8.81 9.98 15.35; C270 10.39 9.91 15.33; H271 8.43 8.98 15.57; H272 8.49 10.62 16.17; H273 10.70 8.87 15.46; H274 10.78 10.46 16.19"}, "notes_on_the_results": {"doubts": ["Each slab's structure was made without spin, and wasn't made again where a single point found a lower state, to keep the steps buckled. ", "The single point of the path's end has a force of 0.29 eV/Å, where the run that made its structure had 0.03. That run had no spin, and the single point has moments."]}, "run_times": ["relaxations with the learned potential PET-MAD and D3(BJ) (268 atoms): 100 s on 8 vCPUs (AMD EPYC).", "r²SCAN+rVV10 relaxation in our DFT code, with the learned potential PET-MAD choosing the steps, 4 runs (268 to 274 atoms): 208 to 571 s each on 16 vCPUs (AMD EPYC).", "a run of our DFT code that needed more memory, 8 runs (268 to 274 atoms): 148 to 505 s each on 16 vCPUs (AMD EPYC, Intel Xeon).", "r²SCAN+rVV10 single point in our DFT code, with a search for lower electronic states, 6 runs (268 to 274 atoms): 359 to 2,915 s each on 32 vCPUs (AMD EPYC).", "search for the step's paths with the learned potential PET-MAD and D3(BJ) (274 atoms): 3,679 s on 16 vCPUs (AMD EPYC).", "r²SCAN+rVV10 relaxation of a molecule in our DFT code, with the learned potential PET-MAD choosing the steps (6 atoms): 15 s on 8 vCPUs (AMD EPYC).", "r²SCAN+rVV10 single point of a molecule in our DFT code, with a search for lower electronic states (6 atoms): 28 s on 8 vCPUs (AMD EPYC).", "r²SCAN+rVV10 search for saddles and their ends in our DFT code, with the learned potential PET-MAD choosing the steps (274 atoms): 1,039 s on 16 vCPUs (AMD EPYC).", "rev-vdW-DF2 single point of a molecule in our DFT code, with a search for lower electronic states (6 atoms): 9 s on 8 vCPUs (AMD EPYC).", "RPBE single point of a molecule in our DFT code, with a search for lower electronic states (6 atoms): 5 s on 8 vCPUs (AMD EPYC).", "HSE06-D3(BJ) single point of a molecule in our DFT code, with a search for lower electronic states (6 atoms): 13 s on 8 vCPUs (AMD EPYC).", "rev-vdW-DF2 single point in our DFT code, with a search for lower electronic states (268 atoms): 178 s on 32 vCPUs (AMD EPYC).", "RPBE single point in our DFT code, with a search for lower electronic states (268 atoms): 358 s on 16 vCPUs (AMD EPYC).", "HSE06-D3(BJ) single point in our DFT code, with a search for lower electronic states (268 atoms): 55 s on one H200.", "rev-vdW-DF2 single points on 2 structures in our DFT code, with a search for lower electronic states (274 atoms): 634 s on 32 vCPUs (Intel Xeon).", "RPBE single points on 2 structures in our DFT code, with a search for lower electronic states (274 atoms): 1,603 s on 16 vCPUs (AMD EPYC).", "HSE06-D3(BJ) single points on 2 structures in our DFT code, with a search for lower electronic states (274 atoms): 4,656 s on 32 vCPUs (Intel Xeon).", "r²SCAN+rVV10 force constants by finite differences in our DFT code, 3 runs (268 to 274 atoms): 1,181 to 3,815 s each on 16 vCPUs (AMD EPYC).", "r²SCAN+rVV10 force constants by finite differences in our DFT code (6 atoms): 66 s on 8 vCPUs (AMD EPYC)."]}